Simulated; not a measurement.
{"material": "amorphous Si₆₃La₂₀Ca₁₇ oxynitride with 55% N", "family": "silicate glasses and oxynitrides", "design": {"base": "Si", "second": "La", "second_percent": 20, "third": "Ca", "third_percent": 17, "fourth": null, "fourth_percent": 0, "nitrogen": 55}, "nominal_atomic_percent": {"Ca": 7.21, "La": 8.49, "N": 31.66, "O": 25.91, "Si": 26.73}, "method": "One cell of this glass, which learned potentials quenched from the melt and DFT then relaxed. One cell's values scatter about the glass's. Springs kept the hot anions from pairing. So fast a quench leaves more disorder than a real glass has, and the composition may really crystallise or unmix. VASP then calculated the cells in r²SCAN+rVV10 at one k-point, without spin. A cell counts as relaxed if no force is over 0.15 eV/Å. A learned potential proposes how the ions follow a strain or a field, and directions in which it slides are pinned. That can leave one cell's modulus a fifth too high. The moduli are Voigt's averages, an upper bound. Neighbours are counted within 1.32 times the cation's usual distance to its three nearest anions, and their means are over the cations. The mean bond length averages each kind of bond's median. The formation energy is from the elements' crystals and molecules, whose runs had their own cutoff and k-meshes, with no correction. The electrons' responses are plain r²SCAN's. The spectrum is of independent electrons on a finer mesh, with the empty bands raised by HSE06's shift. Tauc's line is fitted where α is 30,000 to 200,000 per cm, and no gap is given where it ends well below the cells' lowest transitions. The index is at 633 nm, from ε∞ in a finite field, with that spectrum's dispersion.", "check_against_measurements": {"summary": "Against measurements on dense films and bulk glasses of oxides and oxynitrides, this method's mean error, and its root-mean-square error in a change, were: density 1% low and 5% (45 cases); Young's modulus 18% low and 21% (29 cases); index 1% high and 3% (34 cases); dielectric constant κ 3% low and 37% (76 cases); Tauc gap 13% low and 23% (31 cases, and 1 with no value). Over amorphous materials of all sorts, they were 1% high and 2% for 50 bond lengths, and 1% high and 13% for 53 coordination numbers. No formation energy or thermal conductivity was compared.", "properties": {"density": {"bar": "met", "least_change_taken_as_resolved": "12%"}, "Young's modulus": {"bar": "missed, with an error in a change of 21% (23% among films), against a bar of 11% and 64% for predicting no change", "least_change_taken_as_resolved": "26%"}, "refractive index": {"bar": "missed, with an error in a change of 4.1% among films, against a bar of 3.5% and 19% for predicting no change", "least_change_taken_as_resolved": "7%"}, "dielectric constant κ": {"bar": "missed, with an error in a change of 37% (45% among films), against a bar of 15% and 90% for predicting no change", "least_change_taken_as_resolved": "57%"}, "Tauc gap": {"bar": "missed, with an error in a change of 23%, against a bar of 9% and 39% for predicting no change", "least_change_taken_as_resolved": "26%"}, "mean bond length": {"bar": "missed, with an error in a change of 2.7% among films, against a bar of 2% and 22% for predicting no change", "least_change_taken_as_resolved": "4%"}, "mean coordination number": {"bar": "missed, with an error in a change of 13% (15% among films), against a bar of 10% and 69% for predicting no change", "least_change_taken_as_resolved": "17%"}}}, "atoms_in_the_cell": {"Ca": 8, "La": 8, "N": 32, "O": 26, "Si": 27}, "density_g_per_cm3": 3.685, "youngs_modulus_gpa": 103.431, "mean_coordination": 4.814, "mean_bond_length_angstrom": 2.083, "formation_energy_ev_per_atom": -2.136, "static_dielectric_constant": 11.649, "refractive_index": 1.937, "tauc_gap_ev": 4.506, "bulk_modulus_gpa": 84.963, "shear_modulus_gpa": 39.87, "electronic_dielectric_constant": 3.641, "hse06_gap_between_levels_at_gamma_ev": 4.186, "failures": [], "structure_from_the_learned_potential": {"cubic_cell_side_angstrom": 11.145, "positions_angstrom": {"Ca": [[4.244, 9.198, 1.544], [7.444, 8.571, 10.375], [1.756, 4.417, 10.396], [7.072, 9.731, 7.101], [8.744, 2.248, 6.0], [2.907, 7.172, 4.948], [1.155, 3.232, 7.155], [2.184, 0.684, 4.617]], "La": [[4.902, 3.675, 4.29], [0.651, 10.085, 10.28], [7.964, 5.39, 1.443], [7.758, 1.729, 2.249], [4.135, 5.298, 7.81], [5.134, 3.168, 0.244], [9.272, 2.448, 10.066], [10.091, 6.44, 5.197]], "N": [[2.599, 2.809, 3.956], [11.134, 9.051, 1.578], [3.108, 4.975, 5.657], [8.443, 4.852, 6.175], [3.466, 6.468, 9.919], [2.642, 2.965, 0.974], [2.277, 8.775, 0.15], [2.056, 5.002, 2.99], [1.451, 6.436, 0.756], [0.268, 4.22, 4.998], [8.569, 6.448, 10.282], [2.796, 10.051, 8.917], [8.307, 9.206, 1.222], [4.707, 1.072, 9.163], [5.909, 1.407, 4.261], [2.555, 9.687, 6.045], [10.047, 0.461, 1.368], [2.499, 1.216, 7.211], [6.005, 5.263, 10.534], [4.989, 8.319, 5.408], [4.968, 2.513, 6.626], [0.223, 2.873, 2.451], [2.548, 7.74, 2.731], [0.974, 7.319, 6.49], [8.083, 4.097, 8.892], [3.934, 10.476, 3.838], [0.544, 7.22, 9.511], [6.569, 6.24, 7.978], [0.573, 10.098, 7.496], [10.173, 5.895, 7.961], [4.466, 1.102, 1.808], [8.941, 10.052, 3.529]], "O": [[11.09, 0.488, 3.927], [11.059, 9.187, 5.002], [3.358, 3.301, 8.763], [8.577, 3.371, 0.9], [9.758, 0.078, 6.07], [2.611, 0.529, 10.943], [10.082, 0.456, 8.874], [6.263, 3.721, 2.214], [5.566, 7.752, 0.347], [7.22, 0.837, 6.626], [9.72, 5.206, 3.176], [6.319, 10.455, 2.606], [1.651, 0.653, 2.126], [1.65, 5.195, 8.131], [10.676, 4.625, 10.318], [9.17, 2.703, 3.878], [10.11, 3.102, 7.612], [7.01, 10.446, 9.181], [7.681, 7.528, 5.789], [6.106, 5.896, 5.135], [9.14, 9.296, 7.775], [6.898, 7.973, 3.343], [4.997, 10.447, 10.788], [5.001, 10.847, 6.313], [4.112, 5.748, 1.31], [6.875, 1.413, 10.87]], "Si": [[6.297, 7.54, 4.812], [6.086, 0.328, 9.95], [0.675, 6.466, 7.927], [10.402, 3.76, 3.615], [4.172, 9.791, 5.343], [2.633, 6.192, 1.974], [2.903, 1.291, 1.241], [7.291, 5.523, 9.393], [3.707, 10.993, 9.898], [9.215, 4.479, 7.678], [5.082, 0.353, 3.195], [4.803, 6.414, 11.024], [3.92, 2.003, 7.888], [1.368, 8.149, 1.517], [9.744, 9.925, 1.793], [0.073, 1.151, 2.366], [2.061, 7.27, 10.489], [2.235, 10.721, 7.506], [10.123, 10.502, 4.635], [1.913, 3.364, 2.449], [7.228, 5.983, 6.471], [10.166, 6.071, 9.745], [10.068, 10.571, 7.633], [1.974, 4.326, 4.617], [0.979, 8.976, 6.277], [7.555, 9.38, 2.702], [5.791, 1.164, 5.975]]}}, "structure_relaxed_by_dft": {"cubic_cell_side_angstrom": 11.123, "positions_angstrom": {"Ca": [[4.221, 9.193, 1.588], [7.328, 8.53, 10.401], [1.749, 4.446, 10.397], [7.036, 9.655, 7.096], [8.707, 2.243, 5.978], [2.922, 7.14, 4.949], [1.157, 3.229, 7.143], [2.161, 0.662, 4.607]], "La": [[4.893, 3.643, 4.282], [0.616, 10.072, 10.249], [7.939, 5.382, 1.447], [7.727, 1.71, 2.223], [4.137, 5.31, 7.821], [5.113, 3.167, 0.204], [9.269, 2.461, 10.04], [10.089, 6.463, 5.165]], "N": [[2.58, 2.796, 3.975], [11.084, 8.985, 1.663], [3.093, 4.96, 5.677], [8.428, 4.832, 6.14], [3.45, 6.504, 9.896], [2.646, 2.959, 0.974], [2.255, 8.792, 0.179], [2.057, 4.989, 2.999], [1.439, 6.443, 0.76], [0.252, 4.217, 4.989], [8.533, 6.46, 10.253], [2.802, 9.987, 8.905], [8.286, 9.244, 1.191], [4.713, 1.036, 9.162], [5.923, 1.392, 4.267], [2.558, 9.663, 6.033], [10.062, 0.462, 1.309], [2.507, 1.22, 7.244], [5.962, 5.272, 10.466], [4.993, 8.298, 5.369], [4.987, 2.49, 6.64], [0.22, 2.877, 2.437], [2.561, 7.715, 2.739], [0.99, 7.301, 6.467], [8.064, 4.11, 8.864], [3.913, 10.463, 3.826], [0.536, 7.233, 9.489], [6.555, 6.265, 7.933], [0.579, 10.088, 7.487], [10.152, 5.894, 7.932], [4.479, 1.107, 1.802], [8.906, 10.071, 3.512]], "O": [[11.064, 0.488, 3.889], [11.022, 9.178, 4.998], [3.41, 3.301, 8.806], [8.556, 3.366, 0.892], [9.782, 0.134, 6.052], [2.616, 0.522, 10.92], [10.06, 0.45, 8.87], [6.24, 3.733, 2.203], [5.526, 7.708, 0.447], [7.23, 0.776, 6.616], [9.688, 5.201, 3.164], [6.282, 10.417, 2.604], [1.672, 0.665, 2.136], [1.647, 5.185, 8.132], [10.65, 4.631, 10.293], [9.14, 2.689, 3.855], [10.092, 3.096, 7.591], [7.014, 10.389, 9.176], [7.683, 7.507, 5.739], [6.094, 5.873, 5.086], [9.131, 9.277, 7.677], [6.908, 7.929, 3.289], [5.005, 10.382, 10.783], [4.993, 10.806, 6.309], [4.059, 5.673, 1.267], [6.878, 1.399, 10.857]], "Si": [[6.299, 7.52, 4.763], [6.09, 0.302, 9.942], [0.672, 6.461, 7.912], [10.376, 3.751, 3.61], [4.167, 9.767, 5.322], [2.612, 6.168, 1.975], [2.916, 1.29, 1.236], [7.27, 5.536, 9.353], [3.708, 10.933, 9.891], [9.197, 4.476, 7.646], [5.071, 0.36, 3.198], [4.771, 6.397, 11.009], [3.937, 1.995, 7.902], [1.368, 8.143, 1.543], [9.732, 9.924, 1.782], [0.082, 1.158, 2.336], [2.044, 7.295, 10.474], [2.249, 10.694, 7.504], [10.093, 10.5, 4.62], [1.911, 3.35, 2.454], [7.222, 5.964, 6.433], [10.13, 6.08, 9.717], [10.052, 10.565, 7.6], [1.96, 4.318, 4.626], [0.976, 8.962, 6.266], [7.536, 9.37, 2.676], [5.797, 1.14, 5.98]]}}, "run_times": ["melt and quench on the learned potential PET-MAD-S 1.6 (with VASP's single points, to correct its pressure), 6 runs (99 to 104 atoms): 4,248 to 9,092 s each on 4 vCPUs (AMD EPYC, Intel Xeon).", "r²SCAN+rVV10 relaxation in VASP, 6 runs (99 to 104 atoms): 272 to 1,359 s each on 16 vCPUs (AMD EPYC, Intel Xeon).", "r²SCAN response to a field in VASP, 4 runs (99 to 104 atoms): 1,088 to 3,523 s each on 16 vCPUs (AMD EPYC, Intel Xeon).", "r²SCAN+rVV10 force constants in VASP, 4 runs (99 to 104 atoms): 584 to 2,561 s each on 16 vCPUs (AMD EPYC, Intel Xeon).", "r²SCAN+rVV10 elastic constants in VASP, 6 runs (99 to 104 atoms): 911 to 1,607 s each on 16 vCPUs (AMD EPYC, Intel Xeon).", "HSE06 levels in VASP, 4 runs (99 to 104 atoms): 122 to 262 s each on 16 vCPUs (AMD EPYC, Intel Xeon).", "r²SCAN optical spectrum in VASP, 4 runs (99 to 104 atoms): 705 to 1,059 s each on 16 vCPUs (AMD EPYC, Intel Xeon)."]}